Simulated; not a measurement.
{"material": "BaTiO₃/SrZr₀.₂₅Ti₀.₇₅O₃ on SrTiO₃(001)", "family": "junctions of perovskite oxides", "design": {"substrate": "SrTiO3", "face": "001", "first": "BaTiO3", "second": "SrZr0.25Ti0.75O3"}, "junction": "BaTiO₃/SrZr₀.₂₅Ti₀.₇₅O₃ on SrTiO₃(001)", "structure": "perovskite", "substrate": "SrTiO₃", "face": "(001)", "method": {"program": "dft", "version": "0.2.0 for most permittivities and relaxations of superlattices", "settings": "PAW at 520 eV. Each layer is relaxed in r²SCAN as a strained bulk crystal. Its band edges are those of a dielectric-dependent hybrid, which is PBE0 with its share of exact exchange set once to the inverse of the layer's electronic permittivity in r²SCAN. r²SCAN adds the shifts from a finer k-mesh and from spin–orbit coupling. The potentials at the atoms of an r²SCAN superlattice line up the two layers, whose middles are held while the interfaces relax, and the barriers are the mean of its two interfaces'."}, "check_against_measurements": {"summary": "The barrier for holes was compared with five measured junctions (Schafranek et al., 2011; Treske et al., 2015; Baniecki et al., 2017; Kim et al., 2019; Hoffmann et al., 2026), which are too few for a verdict. Two of the five are photoemission values that their authors think 0.3 and 0.4 eV too small, and two more junctions were left out since laboratories disagree. Its mean error was 0.58 eV in a value, more than the measured values' mean size of 0.34 eV, and 0.43 eV in a change between two junctions, which beats predicting no change (0.73 eV) only through one of the five. Two barriers calculated as 1.1 eV were measured as 0.16 and 0.30 eV, and one calculated as −0.54 eV as 0.15 eV. HSE06, which hadn't been chosen beforehand, did better on the same five, with 0.37 eV in a value and 0.16 eV in a change. The barrier for electrons did worse than predicting no change, with a mean error of 1.2 eV on six junctions, whose values were derived from valence offsets and gaps, or from tunnelling fits that their authors call underestimates (Kim et al., 2017 and 2019; Cho et al., 2021). Alloys and the gaps are unchecked.", "properties": {"barrier for holes": {"bar": "missed, with too few cases, an error in a change of 0.43 eV, against a bar of 0.35 and 0.73 for predicting no change, and an error in a value of 0.58 eV, against a bar of 0.17", "least_change_taken_as_resolved": "0.75 eV"}}, "failed": {"barrier for electrons": "an error in a change of 0.83 eV, against a bar of 0.13 and 0.27 for predicting no change"}}, "warnings": "An alloy is one small ordered cell, the interfaces are undoped, and the atoms don't vibrate. Whether a layer could be grown, or would relax its strain, separate or take another structure, is untested. Each bulk layer keeps a centre of inversion, so a ferroelectric is calculated unpolarised. The superlattice's free planes can polarise. In five junctions with a titanate, barring their moves in the plane changed the r²SCAN line-up by up to 0.05 eV. Relaxed in the DFT code's r²SCAN, eleven alloys' lattice constants lay from 0.1% below to 0.8% above the interpolated ones, so an alloy's strains can be out by that much. Two B cations in equal amounts are in rock-salt order, whose gap may be far from a random alloy's. The layers share an AO plane at one interface and a BO₂ plane at the other, and the barriers are the mean of the two. Those planes leave no charge even where the cations' valences differ, so any electron gas is left out.", "definitions": "The barrier for electrons is the second layer's conduction edge less the first's, and that for holes is the first's valence edge less the second's. Of the four methods, the last is the result, and the only one that the check against measurements speaks of. The substrate only sets the lattice in the plane. Strain is positive under tension, against a lattice that in an alloy is interpolated linearly between calculated ones.", "barriers_from_the_first_layer_into_the_second_eV": {"r²SCAN": {"electrons": -0.027, "holes": 0.325}, "HSE06": {"electrons": 0.02, "holes": 0.3}, "dielectric-dependent hybrid": {"electrons": 0.086, "holes": 0.445}, "that hybrid with spin–orbit coupling": {"electrons": 0.095, "holes": 0.439}}, "calculated_alignment": "between straddling and staggered, as one barrier is under 0.1 eV", "layers": [{"material": "BaTiO₃", "is_an_ordered_model_of_an_alloy": false, "strains_along_the_cell_vectors_in_the_plane_percent": [-2.21, -2.21], "principal_strains_in_the_plane_percent": [-2.21, -2.21], "strain_along_the_growth_percent": 1.7, "mean_bonds_A": {"Ti–O": 1.979}, "mean_B_O_B_angles_degrees": {"in the plane": 180.0, "across the plane": 180.0}, "electronic_permittivity_r2scan": 6.0, "share_of_exact_exchange": 0.167, "orbitals_of_the_edges_r2scan": {"valence": {"O 2p": 1.0}, "conduction": {"Ti 3d": 1.0}}, "gap_eV": {"r²SCAN": 2.156, "HSE06": 3.223, "dielectric-dependent hybrid": 3.214, "that hybrid with spin–orbit coupling": 3.203}, "structure_before_relaxing_A": {"symbols": ["O", "O", "O", "O", "O", "O", "O", "O", "O", "O", "O", "O", "Ti", "Ti", "Ti", "Ti", "Ba", "Ba", "Ba", "Ba"], "cell": [[5.524, 0.0, 0.0], [0.0, 5.524, 0.0], [0.0, 0.0, 8.095968]], "positions": [[1.2429, 1.5191, -0.202422], [4.0049, 1.2429, 0.202422], [1.5191, 4.2811, -0.202422], [4.2811, 4.0049, 0.202422], [0.276169, 0.0, 2.023992], [2.485831, 2.762, 2.023992], [1.2429, 1.5191, 4.250406], [4.0049, 1.2429, 3.845562], [1.5191, 4.2811, 4.250406], [4.2811, 4.0049, 3.845562], [-0.276169, 0.0, 6.071976], [3.038169, 2.762, 6.071976], [0.0, 0.0, 0.0], [2.762, 2.762, 0.0], [0.0, 0.0, 4.047984], [2.762, 2.762, 4.047984], [2.762, 0.0, 2.023992], [0.0, 2.762, 2.023992], [2.762, 0.0, 6.071976], [0.0, 2.762, 6.071976]]}, "structure_after_relaxing_A": {"symbols": ["O", "O", "O", "O", "O", "O", "O", "O", "O", "O", "O", "O", "Ti", "Ti", "Ti", "Ti", "Ba", "Ba", "Ba", "Ba"], "cell": [[5.524, 0.0, 0.0], [0.0, 5.524, 0.0], [0.0, 0.0, 8.123792]], "positions": [[1.380992, 1.381013, 8.123798], [4.142992, 1.380987, -5e-06], [1.381008, 4.143013, 8.123798], [4.143008, 4.142987, -5e-06], [5e-06, 1.4e-05, 2.030948], [2.761995, 2.762014, 2.030948], [1.380992, 1.381013, 4.061891], [4.142992, 1.380987, 4.061901], [1.381008, 4.143013, 4.061891], [4.143008, 4.142987, 4.061901], [5.523995, -1.4e-05, 6.092844], [2.762005, 2.761986, 6.092844], [0.0, 0.0, 0.0], [2.762, 2.762, 0.0], [0.0, 0.0, 4.061896], [2.762, 2.762, 4.061896], [2.76201, 2.3e-05, 2.030948], [-1e-05, 2.762023, 2.030948], [2.76199, -2.3e-05, 6.092844], [1e-05, 2.761977, 6.092844]]}}, {"material": "SrZr₀.₂₅Ti₀.₇₅O₃", "is_an_ordered_model_of_an_alloy": true, "strains_along_the_cell_vectors_in_the_plane_percent": [-1.29, -1.29], "principal_strains_in_the_plane_percent": [-1.29, -1.29], "strain_along_the_growth_percent": 1.5, "mean_bonds_A": {"Zr–O": 2.066, "Ti–O": 1.961}, "mean_B_O_B_angles_degrees": {"in the plane": 164.4, "across the plane": 180.0}, "electronic_permittivity_r2scan": 5.23, "share_of_exact_exchange": 0.191, "orbitals_of_the_edges_r2scan": {"valence": {"O 2p": 0.995}, "conduction": {"Ti 3d": 0.998}}, "gap_eV": {"r²SCAN": 2.454, "HSE06": 3.543, "dielectric-dependent hybrid": 3.744, "that hybrid with spin–orbit coupling": 3.737}, "structure_before_relaxing_A": {"symbols": ["O", "O", "O", "O", "O", "O", "O", "O", "O", "O", "O", "O", "Zr", "Ti", "Ti", "Ti", "Sr", "Sr", "Sr", "Sr"], "cell": [[5.524, 0.0, 0.0], [0.0, 5.524, 0.0], [0.0, 0.0, 7.97573]], "positions": [[1.2429, 1.5191, -0.199392], [4.0049, 1.2429, 0.199392], [1.5191, 4.2811, -0.199392], [4.2811, 4.0049, 0.199392], [0.276202, 0.0, 1.993933], [2.485798, 2.762, 1.993933], [1.2429, 1.5191, 4.187257], [4.0049, 1.2429, 3.788473], [1.5191, 4.2811, 4.187257], [4.2811, 4.0049, 3.788473], [-0.276202, 0.0, 5.981798], [3.038202, 2.762, 5.981798], [0.0, 0.0, 0.0], [2.762, 2.762, 0.0], [0.0, 0.0, 3.987865], [2.762, 2.762, 3.987865], [2.762, 0.0, 1.993933], [0.0, 2.762, 1.993933], [2.762, 0.0, 5.981798], [0.0, 2.762, 5.981798]]}, "structure_after_relaxing_A": {"symbols": ["O", "O", "O", "O", "O", "O", "O", "O", "O", "O", "O", "O", "Zr", "Ti", "Ti", "Ti", "Sr", "Sr", "Sr", "Sr"], "cell": [[5.524, 0.0, 0.0], [0.0, 5.524, 0.0], [-3e-06, -6.4e-05, 8.032867]], "positions": [[1.136421, 1.719562, 8.032542], [3.804376, 1.136423, 0.000415], [1.719621, 4.387513, 8.032452], [4.387575, 3.804374, 0.000325], [0.000551, -8.6e-05, 2.076974], [2.761476, 2.762093, 2.030504], [1.470504, 1.292561, 4.016728], [4.231402, 1.47047, 4.016021], [1.292595, 4.053466, 4.016846], [4.053493, 4.231375, 4.016139], [5.523446, 2.3e-05, 5.955893], [2.76252, 2.761844, 6.002363], [0.0, -0.0, 0.0], [2.762, 2.762, 0.0], [-2e-06, -3.2e-05, 4.016433], [2.761998, 2.761968, 4.016433], [2.761922, -6e-05, 2.084478], [7.1e-05, 2.761968, 2.084469], [2.762074, -4e-06, 5.948389], [-7.5e-05, 2.761968, 5.948398]]}}], "superlattice": {"thicknesses_A": {"BaTiO₃": 22.3, "SrZr₀.₂₅Ti₀.₇₅O₃": 26.1}, "atoms_held": [1, 3, 6, 8, 11, 14, 17, 20, 23, 26, 29, 31, 34, 36, 39, 42, 45, 48, 51, 53, 56, 59, 63, 66, 70, 73, 76, 79, 82, 85, 89, 92, 95, 98, 102, 105, 108, 111, 115, 118], "structure_before_relaxing_A": {"symbols": ["O", "O", "O", "O", "O", "O", "O", "O", "O", "O", "O", "O", "O", "O", "O", "O", "O", "O", "O", "O", "O", "O", "O", "O", "O", "O", "O", "O", "O", "O", "O", "O", "O", "Ti", "Ti", "Ti", "Ti", "Ti", "Ti", "Ti", "Ti", "Ti", "Ti", "Ti", "Ba", "Ba", "Ba", "Ba", "Ba", "Ba", "Ba", "Ba", "Ba", "Ba", "Ba", "O", "O", "O", "O", "O", "O", "O", "O", "O", "O", "O", "O", "O", "O", "O", "O", "O", "O", "O", "O", "O", "O", "O", "O", "O", "O", "O", "O", "O", "O", "O", "O", "O", "O", "O", "O", "O", "O", "O", "Zr", "Zr", "Zr", "Ti", "Ti", "Ti", "Ti", "Ti", "Ti", "Ti", "Ti", "Ti", "Ti", "Sr", "Sr", "Sr", "Sr", "Sr", "Sr", "Sr", "Sr", "Sr", "Sr", "Sr", "Sr", "Sr"], "cell": [[5.524, 0.0, 0.0], [0.0, 5.524, 0.0], [-1e-05, -0.000208, 48.447246]], "positions": [[1.380992, 1.381013, 6e-06], [1.380992, 1.381013, 8.123798], [1.380992, 1.381013, 16.24759], [4.142992, 1.380987, 8.123787], [4.142992, 1.380987, 16.247579], [1.381008, 4.143013, 6e-06], [1.381008, 4.143013, 8.123798], [1.381008, 4.143013, 16.24759], [4.143008, 4.142987, 8.123787], [4.143008, 4.142987, 16.247579], [5e-06, 1.4e-05, 2.030948], [5e-06, 1.4e-05, 10.15474], [5e-06, 1.4e-05, 18.278532], [2.761995, 2.762014, 2.030948], [2.761995, 2.762014, 10.15474], [2.761995, 2.762014, 18.278532], [1.380992, 1.381013, 4.061891], [1.380992, 1.381013, 12.185683], [1.380992, 1.381013, 20.309475], [4.142992, 1.380987, 4.061901], [4.142992, 1.380987, 12.185693], [4.142992, 1.380987, 20.309485], [1.381008, 4.143013, 4.061891], [1.381008, 4.143013, 12.185683], [1.381008, 4.143013, 20.309475], [4.143008, 4.142987, 4.061901], [4.143008, 4.142987, 12.185693], [4.143008, 4.142987, 20.309485], [5.523995, -1.4e-05, 6.092844], [5.523995, -1.4e-05, 14.216636], [2.762005, 2.761986, 6.092844], [2.762005, 2.761986, 14.216636], [2.762005, 2.761986, 22.340428], [0.0, 0.0, -0.0], [0.0, 0.0, 8.123792], [0.0, 0.0, 16.247584], [2.762, 2.762, 8.123792], [2.762, 2.762, 16.247584], [0.0, 0.0, 4.061896], [0.0, 0.0, 12.185688], [0.0, 0.0, 20.30948], [2.762, 2.762, 4.061896], [2.762, 2.762, 12.185688], [2.762, 2.762, 20.30948], [2.76201, 2.3e-05, 2.030948], [2.76201, 2.3e-05, 10.15474], [2.76201, 2.3e-05, 18.278532], [5.52399, 2.762023, 2.030948], [5.52399, 2.762023, 10.15474], [5.52399, 2.762023, 18.278532], [2.76199, -2.3e-05, 6.092844], [2.76199, -2.3e-05, 14.216636], [1e-05, 2.761977, 6.092844], [1e-05, 2.761977, 14.216636], [1e-05, 2.761977, 22.340428], [1.136424, 1.71961, 24.34832], [1.136421, 1.719546, 32.381187], [1.136418, 1.719482, 40.414054], [3.804376, 1.136407, 24.34906], [3.804372, 1.136343, 32.381927], [3.80437, 1.136279, 40.414794], [3.804376, 1.136423, 0.000415], [1.719623, 4.387561, 24.34823], [1.71962, 4.387497, 32.381097], [1.719617, 4.387433, 40.413964], [4.387574, 3.804358, 24.34897], [4.387572, 3.804294, 32.381837], [4.387568, 3.80423, 40.414704], [4.387575, 3.804374, 0.000325], [0.000551, -0.000102, 26.425619], [0.000548, 5.523834, 34.458486], [0.000545, 5.52377, 42.491353], [2.761476, 2.762077, 26.379149], [2.761472, 2.762013, 34.412016], [2.761469, 2.761949, 42.444883], [1.470504, 1.292545, 28.365373], [1.4705, 1.292481, 36.39824], [1.470498, 1.292417, 44.431107], [4.231402, 1.470454, 28.364666], [4.231398, 1.47039, 36.397533], [4.231396, 1.470326, 44.4304], [1.292594, 4.05345, 28.365491], [1.292591, 4.053386, 36.398358], [1.292588, 4.053322, 44.431225], [4.053492, 4.231359, 28.364784], [4.053489, 4.231295, 36.397651], [4.053486, 4.231231, 44.430518], [5.523448, 7.1e-05, 22.271671], [5.523446, 7e-06, 30.304538], [5.523442, -5.7e-05, 38.337405], [5.523439, -0.000121, 46.370272], [2.76252, 2.761828, 30.351008], [2.762516, 2.761764, 38.383875], [2.762514, 2.7617, 46.416742], [-0.0, -1.6e-05, 24.348645], [-3e-06, -8e-05, 32.381512], [-6e-06, -0.000144, 40.414379], [2.762, 2.761984, 24.348645], [2.761996, 2.76192, 32.381512], [2.761994, 2.761856, 40.414379], [2.762, 2.762, 0.0], [-3e-06, -4.8e-05, 28.365078], [-6e-06, -0.000112, 36.397945], [-9e-06, -0.000176, 44.430812], [2.761998, 2.761952, 28.365078], [2.761994, 2.761888, 36.397945], [2.761991, 2.761824, 44.430812], [2.761922, -7.6e-05, 26.433123], [2.761918, -0.00014, 34.46599], [2.761916, 5.523796, 42.498857], [7.1e-05, 2.761952, 26.433114], [6.8e-05, 2.761888, 34.465981], [6.5e-05, 2.761824, 42.498848], [2.762076, 4.4e-05, 22.264167], [2.762074, -2e-05, 30.297034], [2.76207, -8.4e-05, 38.329901], [2.762068, -0.000148, 46.362768], [5.523924, 2.761952, 30.297043], [5.523922, 2.761888, 38.32991], [5.523918, 2.761824, 46.362777]]}, "structure_after_relaxing_A": {"symbols": ["O", "O", "O", "O", "O", "O", "O", "O", "O", "O", "O", "O", "O", "O", "O", "O", "O", "O", "O", "O", "O", "O", "O", "O", "O", "O", "O", "O", "O", "O", "O", "O", "O", "Ti", "Ti", "Ti", "Ti", "Ti", "Ti", "Ti", "Ti", "Ti", "Ti", "Ti", "Ba", "Ba", "Ba", "Ba", "Ba", "Ba", "Ba", "Ba", "Ba", "Ba", "Ba", "O", "O", "O", "O", "O", "O", "O", "O", "O", "O", "O", "O", "O", "O", "O", "O", "O", "O", "O", "O", "O", "O", "O", "O", "O", "O", "O", "O", "O", "O", "O", "O", "O", "O", "O", "O", "O", "O", "O", "Zr", "Zr", "Zr", "Ti", "Ti", "Ti", "Ti", "Ti", "Ti", "Ti", "Ti", "Ti", "Ti", "Sr", "Sr", "Sr", "Sr", "Sr", "Sr", "Sr", "Sr", "Sr", "Sr", "Sr", "Sr", "Sr"], "cell": [[5.524, 0.0, 0.0], [0.0, 5.524, 0.0], [-1e-05, -0.000208, 48.447246]], "positions": [[1.368217, 1.36805, -0.098553], [1.380992, 1.381013, 8.123798], [1.372417, 1.375727, 16.243031], [4.142992, 1.380987, 8.123787], [4.149787, 1.374267, 16.242607], [1.381068, 4.122669, -0.094853], [1.381008, 4.143013, 8.123798], [1.37392, 4.151115, 16.242527], [4.143008, 4.142987, 8.123787], [4.151332, 4.14957, 16.243046], [-0.001702, -0.001472, 1.925251], [5e-06, 1.4e-05, 10.15474], [-0.000116, -5e-06, 18.305576], [2.760294, 2.759391, 2.056064], [2.761995, 2.762014, 10.15474], [2.761711, 2.762003, 18.218746], [1.370969, 1.379377, 4.033267], [1.380992, 1.381013, 12.185683], [1.406311, 1.359745, 20.319495], [4.145942, 1.382432, 4.033002], [4.142992, 1.380987, 12.185693], [4.141624, 1.384292, 20.313768], [1.371161, 4.154839, 4.032354], [1.381008, 4.143013, 12.185683], [1.381772, 4.138624, 20.314092], [4.144646, 4.155408, 4.032721], [4.143008, 4.142987, 12.185693], [4.116939, 4.163049, 20.319313], [5.524069, 0.001288, 6.055424], [5.523995, -1.4e-05, 14.216636], [2.761737, 2.763574, 6.119112], [2.762005, 2.761986, 14.216636], [2.762013, 2.761275, 22.295338], [0.012125, 0.0328, -0.001621], [-0.0, 0.0, 8.123792], [6.5e-05, -0.000894, 16.193452], [2.762, 2.762, 8.123792], [2.762061, 2.761032, 16.285708], [0.007513, -0.004613, 4.103744], [0.0, 0.0, 12.185688], [-4.6e-05, 0.000784, 20.237763], [2.76982, 2.756589, 3.975617], [2.762, 2.762, 12.185688], [2.761958, 2.762752, 20.39216], [2.765202, 0.003519, 1.985456], [2.76201, 2.3e-05, 10.15474], [2.761885, -5.2e-05, 18.264477], [5.527123, 2.768361, 1.985654], [5.52399, 2.762023, 10.15474], [5.523892, 2.762042, 18.26629], [2.762916, -0.000972, 6.082251], [2.76199, -2.3e-05, 14.216636], [0.000492, 2.761091, 6.082229], [1e-05, 2.761977, 14.216636], [-0.000262, 2.76205, 22.285978], [1.182336, 1.673872, 24.478971], [1.136421, 1.719546, 32.381187], [1.137315, 1.722864, 40.414152], [3.827417, 1.168333, 24.342993], [3.804372, 1.136343, 32.381927], [3.800227, 1.136906, 40.414018], [4.121735, 1.351989, -0.098139], [1.696772, 4.356513, 24.340986], [1.71962, 4.387497, 32.381097], [1.722714, 4.385516, 40.415753], [4.341281, 3.850466, 24.479497], [4.387572, 3.804294, 32.381837], [4.385926, 3.800367, 40.415581], [4.139579, 4.109038, -0.095207], [0.001097, -0.000508, 26.452443], [0.000548, 5.523834, 34.458486], [-0.002127, 5.525686, 42.504429], [2.760567, 2.76269, 26.407508], [2.761472, 2.762013, 34.412016], [2.762, 2.759148, 42.455344], [1.469085, 1.29891, 28.386336], [1.4705, 1.292481, 36.39824], [1.463994, 1.30292, 44.44931], [4.224116, 1.469083, 28.383763], [4.231398, 1.47039, 36.397533], [4.219942, 1.467244, 44.450425], [1.299033, 4.054448, 28.385873], [1.292591, 4.053386, 36.398358], [1.302253, 4.05753, 44.444171], [4.054147, 4.22487, 28.385401], [4.053489, 4.231295, 36.397651], [4.054188, 4.220584, 44.445289], [5.523157, -8.6e-05, 22.274526], [5.52299, 5.7e-05, 30.313365], [5.523442, -5.7e-05, 38.337405], [5.51903, -0.013893, 46.403564], [2.762828, 2.761667, 30.363051], [2.762516, 2.761764, 38.383875], [2.757537, 2.755839, 46.419747], [-0.000254, -5.8e-05, 24.340165], [-3e-06, -8e-05, 32.381512], [9e-06, -0.001021, 40.44219], [2.761556, 2.762198, 24.46676], [2.761996, 2.76192, 32.381512], [2.762047, 2.760395, 40.381391], [2.773949, 2.793167, -0.155391], [0.000168, 0.000384, 28.364816], [-6e-06, -0.000112, 36.397945], [0.005382, 0.001309, 44.504173], [2.761957, 2.762525, 28.412376], [2.761994, 2.761888, 36.397945], [2.767169, 2.764476, 44.372808], [2.761622, 0.000195, 26.426319], [2.761918, -0.00014, 34.46599], [2.762848, 5.522936, 42.522545], [-0.000117, 2.762157, 26.478263], [6.8e-05, 2.761888, 34.465981], [0.001092, 2.760193, 42.522555], [2.76187, 0.000538, 22.223021], [2.762106, 0.000157, 30.302906], [2.76207, -8.4e-05, 38.329901], [2.769145, 0.013318, 46.425208], [5.523778, 2.761911, 30.308439], [5.523922, 2.761888, 38.32991], [5.530648, 2.772918, 46.42533]]}}, "run_times": ["r²SCAN relaxation of a strained layer in the DFT code, 4 runs (20 atoms): 35 to 154 s each on 16 vCPUs (Intel Xeon).", "r²SCAN bands and permittivity of a strained layer in the DFT code, 2 runs (20 atoms): 29 to 134 s each on 16 vCPUs (AMD EPYC).", "r²SCAN, HSE06, dielectric-dependent hybrid and spin–orbit levels of a strained layer in the DFT code, 2 runs (20 atoms): 61 to 127 s each on 16 vCPUs (AMD EPYC).", "r²SCAN relaxation of the superlattice (120 atoms): 194 s on 16 vCPUs (AMD EPYC)."]}